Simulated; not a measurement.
{"step": "ScI3* + SiCl3* → ScI2* + SiCl3I*", "face": "ScSi(010)", "about": "Part of a network of reactions for the thermal atomic layer deposition of ScSi on itself. The slab was cut from the crystal at rev-vdW-DF2's lattice (a = 3.975, b = 9.870, c = 3.658 Å), and is 7.6 Å thick, with its lowest 50% of atoms held and Sc and Si outermost. In rev-vdW-DF2 it had the lowest surface energy of 26 endings of 9 low-index faces that aren't polar, each in its smallest cell, at chemical potentials midway between those of the film's equilibria with its two neighbouring solids. In rev-vdW-DF2's tests of this slab with Cl, CO and an adatom, a finer k-mesh than the energies' moved an energy of adsorption by up to 0.01 eV (0.6%), a wider cell (where the site was the same) by 0.007 eV (0.3%), and more held layers by 0.02 eV (1.1%), where the percentages are of those energies' mean size. Its low work function can bring the program's warning of density in the vacuum, but 7.5 Å more vacuum moved the energies of HN(CH₃)₂, CH₃ and Br by at most 0.001 eV (0.1% of their binding).", "method": "Plane-wave PAW DFT in our DFT code. rev-vdW-DF2 made the structures and vibrations, from starts that learned potentials proposed, and r²SCAN+rVV10, optB88-vdW and RPBE are single points on those structures. optB88-vdW is close kin to rev-vdW-DF2, so their agreement shows little, and RPBE has no dispersion, so it binds large fragments too weakly. A star marks what is adsorbed. Each fragment is alone in its cell on a clean face, where a film that grows is crowded and rough. Energies are electronic, with no zero-point energy unless they say so. The slab is Sc32Si32, with its lowest 32 atoms held, in a cell of 1.16 nm² by 25 Å, with a dipole correction. Its k-mesh is 2×2 shifted for structures and 3×3 for energies, which are extrapolated from a Gaussian smearing of 0.2 eV. Each energy had a search for lower electronic states. rev-vdW-DF2's also tested for a magnet, and the other methods have spin only where it found one. Wavenumbers are with the slab held still, so by the reduced mass the stretch of a bond to one of its atoms is too low, by up to about half where that atom is much the lighter. Reactants and products are each at their lowest found, and apart, from runs that aren't among those timed here. For a metal complex that any cycle doses, a whole silane, H2, O2, O3 and N2O, that is only among the forms in which it lands from the gas. Atoms count as bonded within 1.22 times the sum of their covalent radii plus 0.1 Å, and hollows of different stacking aren't told apart.", "search": "The learned potential PET-MAD began 36 scans and 80 guesses with the bonds half made, and refined the lowest, which it also tried at 24 other places. Another learned potential climbed from 32 copies of the lowest tops. DFT tried 2 of the lowest paths, and a lower one may exist. Moves between sites and conformers are taken to be faster than the step. One calculator jumped between all these structures, which is the likely cause of any warning on its trajectory's energy.", "known_errors": ["Against 15 barriers of small molecules on Ru, Rh, Ir and NiAl, derived from measurements (three are those of functionals that match molecular beams, one of them RPBE), the mean absolute error was 0.41 eV (46% of the mean size) in rev-vdW-DF2, 0.50 (55%) in r²SCAN+rVV10, 0.35 (39%) in optB88-vdW and 0.16 (18%) in RPBE. On average rev-vdW-DF2 put the 7 from the gas 0.56 eV (77%) too low, the 5 splittings on the surface 0.29 eV (31%) too low and the 3 recombinations 0.28 eV (22%) too high. In rev-vdW-DF2, 29 differences between them of over 0.2 eV (0.87 on average) were 58% off, and 86% had the right sign. So rev-vdW-DF2 missed our pass mark (0.2 eV and 25%, with differences under 50% off and 85% right in sign). RPBE met it. Trends between faces are barely tested. No measured case had a halogen, a precursor or a large ligand, or was on Mo or a silicide.", "In all 26 whole reactions that were checked against tabulated enthalpies (of metal halides, carbonyls and RuO₄), all four methods put the way from the gaseous precursor to the film too far uphill, by a mean 1.6 to 1.9 eV a molecule (47% to 57% of the mean size). Their spread doesn't show this error, and how it's shared among the steps is unknown.", "A random 162 steps were searched again on PET-MAD alone, about three times as hard and from another seed. In rev-vdW-DF2 its top was over 0.1 eV lower (about 14% of a typical barrier) in 24, and that much higher in 11. Only 10 of the lower ones were converged saddles that lead to the products, and those were at most 0.5 eV lower.", "As a test of the program alone, VASP made r²SCAN+rVV10 single points on the same structures for 1099 steps of smaller fragments without spin. Its barriers differed from our DFT code's by a mean 0.004 eV (0.6% of their mean size), and by at most 0.03."], "outcome": "On the lowest proposed path DFT couldn't converge this step's saddle, so the barrier is only an estimate, which may be too high or too low. The top is no stationary point: DFT relaxed it with its reacting coordinates held where PET-MAD's path was highest, and with springs on any other bond within the adsorbate that was about to part. ", "in_rev-vdW-DF2": {"apart": {"ScI3*": "Sc to 4 Sc and 1 Si; I to 1 Sc (×2); I to 2 Sc", "SiCl3*": "Si to 1 Sc; Cl to 1 Sc; Cl to 2 Sc", "ScI2*": "Sc to 4 Sc and 1 Si; I to 1 Sc (×2)"}, "at_the_top": {"bonds_to_the_slab_Å": {"Sc1–Si(s)": [2.75], "Sc1–Sc(s)": [3.27, 3.56, 3.57], "I2–Sc(s)": [3.0, 3.17], "I3–Sc(s)": [2.94], "I4–Sc(s)": [2.87], "Cl5–Sc(s)": [2.73], "Si6–Sc(s)": [2.51], "Cl8–Sc(s)": [2.59, 2.92]}, "own_bonds_Å": {"Sc1–I3": 2.85, "Sc1–I4": 2.83, "Sc1–Si6": 3.05, "Cl5–Si6": 2.23, "Sc1–Cl7": 2.59, "Si6–Cl7": 2.34, "Si6–Cl8": 2.59}, "bader_charge_e": -1.79, "bader_charges_e": {"Sc1": 1.46, "I2": -0.62, "I4": -0.63, "Cl5": -0.73, "Si6": 0.75, "Cl7": -0.67, "Cl8": -0.69}, "work_function_eV": {"clean": 2.93, "with_it": 4.31}, "d_band_centre_of_the_bonded_atoms_when_clean_eV": 1.38, "largest_move_of_a_slab_atom_Å": 0.23, "wavenumbers_cm-1": "85i 19 22 34 38 48 60 72 83 83 86 91 96 107 118 130 132 146 170 195 204 213 288 379"}}, "notes": ["SiCl3I* has no energy, as it relaxed to SiCl* + 2 Cl* + I*.", "Past the top further bonds part, to give Sc(SiI)ClI2* + 2 Cl*, so the path doesn't end at the equation's products, and any backward rate follows only from detailed balance."], "run_times": ["a search for a fragment's poses with the learned potential PET-MAD (68 atoms): 453 s on 16 vCPUs (AMD EPYC).", "a search for a step's saddles with the learned potential PET-MAD (72 atoms): 2,135 s on 16 vCPUs (AMD EPYC).", "rev-vdW-DF2 search for a saddle and its ends in our DFT code, with the learned potential PET-MAD choosing the steps, 2 runs (72 atoms): 1,241 to 2,919 s each on 16 vCPUs (AMD EPYC).", "rev-vdW-DF2 relaxation of a slab in our DFT code (64 atoms): 66 s on 16 vCPUs (Intel Xeon).", "rev-vdW-DF2 single point on a slab in our DFT code, with a search for lower electronic states, 3 runs (64 to 72 atoms): 26 to 242 s each on 16 vCPUs (AMD EPYC, Intel Xeon).", "r²SCAN+rVV10 single point on a slab in our DFT code, with a search for lower electronic states, 2 runs (64 to 72 atoms): 99 to 118 s each on 16 vCPUs (AMD EPYC).", "optB88-vdW single point on a slab in our DFT code, with a search for lower electronic states, 2 runs (64 to 72 atoms): 34 to 36 s each on 16 vCPUs (AMD EPYC).", "RPBE single point on a slab in our DFT code, with a search for lower electronic states, 2 runs (64 to 72 atoms): 48 to 64 s each on 16 vCPUs (Intel Xeon).", "searches for saddles and their ends with a learned potential, and not DFT (72 atoms): 11 s on one shared H100.", "rev-vdW-DF2 force constants of an adsorbate by finite differences in our DFT code, 2 runs (72 atoms): 305 to 613 s each on 16 vCPUs (AMD EPYC, Intel Xeon)."]}